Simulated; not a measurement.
{"formula": "TaMoSe2S2", "space_group": "P-6m2", "property": "relaxed structure and formation energy", "method": {"name": "r²SCAN+rVV10", "program": "dft", "known_error": "On layered crystals in our tests, it missed measured formation enthalpies by 0.08 eV per atom and volumes by 1.9% on average. Its competing phases and elements may have used one too. Put on one zero, their energies agreed within 0.13 meV per atom in nine of ten, but about one magnetic run in fifty ended in another state."}, "notes": ["A learned potential took the relaxation's first steps, and DFT finished it. No distortion of lower symmetry was looked for, except any that an order of spins or orbitals brings, so the crystal may be unstable against one.", "The values with spin–orbit coupling rest on a further run, with no atom moved and the spins started along c. All the others leave it out.", "The hull is built from a list of measured and predicted phases of these elements, in the same method. Most of those were relaxed by a learned potential and then loosely by DFT, which in a few left the potential's cell as it was.", "In our tests the cohesive energies of 22 transition metals missed by 0.4 eV per atom on average, and a compound carries its elements' errors in proportion.", "The states at the Fermi level are averaged over about 0.1 eV.", "The formation energy is relative to bcc Ta, bcc Mo, trigonal Se and orthorhombic S₈.", "Our list of phases has no other structure of this formula, so none was compared."], "caution": "Some of these results are doubtful; see the notes after them.", "structure": {"cell": {"a": 3.316, "c": 12.674}, "sites": [["Ta", "1a", 0, 0, 0], ["Mo", "1d", "1/3", "2/3", 0.5], ["Se", "2g", 0, 0, 0.3697], ["S", "2h", "1/3", "2/3", 0.123]], "relaxed_in": "r²SCAN+rVV10", "before_relaxation": {"source": "a calculated one, made by putting other elements into a structure from the Materials Project or the Crystallography Open Database and relaxing it with the learned potential PET-OMat", "space_group": "P-6m2", "cell": {"a": 3.33, "c": 13.897}, "sites": [["Ta", "1a", 0, 0, 0], ["Mo", "1d", "1/3", "2/3", 0.5], ["Se", "2g", 0, 0, 0.3801], ["S", "2h", "1/3", "2/3", 0.1127]]}}, "values": {"formation_energy_eV_per_atom": -0.983, "energy_above_hull_meV_per_atom": 0, "cohesive_energy_eV_per_atom": 5.3, "band_gap_eV": 0.0, "states_at_fermi_level_per_eV_per_atom": 0.38, "unenhanced_sommerfeld_coefficient_mJ_per_K2_per_mol_of_atoms": 0.9, "density_g_per_cm3": 6.87, "volume_Å3_per_atom": 20.11, "magnetic_order": "ferromagnetic", "kind_of_order_is_decided_in_this_method": false, "net_moment_μB_per_formula_unit": 0.57, "formation_energy_with_spin_orbit_eV_per_atom": -0.98, "band_gap_with_spin_orbit_eV": 0.0, "dimensions_of_bonding": 2, "is_polar": false, "nearest_neighbours_Å": {"Ta–S": 2.47, "Mo–Se": 2.53}, "neighbours": {"Ta": "6 S at 2.47 Å and 6 Ta at 3.32 Å [TaS₆ trigonal prism]", "Mo": "6 Se at 2.53 Å and 6 Mo at 3.32 Å [MoSe₆ trigonal prism]", "Se": "3 Mo at 2.53 Å", "S": "3 Ta at 2.47 Å"}, "lowest_mixture_of_other_formulas": [{"formula": "MoSe2", "space_group": "R3m", "share_of_atoms": 0.446, "formation_energy_eV_per_atom": -0.754, "structure_is_from": "the Materials Project"}, {"formula": "Ta4MoS10", "space_group": "Cm", "share_of_atoms": 0.273, "formation_energy_eV_per_atom": -1.167, "structure_is_from": "the Materials Project"}, {"formula": "Ta27S50", "space_group": "P1", "share_of_atoms": 0.233, "formation_energy_eV_per_atom": -1.245, "structure_is_from": "the Materials Project"}, {"formula": "TaSe3", "space_group": "P2_1/m", "share_of_atoms": 0.049, "formation_energy_eV_per_atom": -0.762, "structure_is_from": "the Materials Project"}], "energy_above_that_mixture_meV_per_atom": -2}, "notes_on_the_results": {"notes": ["The strongest bonds, judged by their lengths, form layers, and the shortest contact between those is Se–S at 3.67 Å.", "The magnetic order is undecided, since the lowest states are too close to rank with confidence. DFT often gives a metal weak moments that the real one lacks, so this one's may not be real.", "Its states at the Fermi level have no value with spin–orbit coupling, since the ground state and the further runs with it and without it don't all have the same net moment, which may or may not be the coupling's doing.", "The moments vanish in a run with spin–orbit coupling, so the magnetic order that is given may exist only without it."]}, "run_times": {"relaxation_and_ground_state": ["r²SCAN+rVV10 single point, 14 runs: from 9 s (6 atoms, 363 k-points, light settings) to 50 s (12 atoms, 64 k-points, spin-polarised, light settings) on 4 vCPUs (AMD EPYC), summing to 5.1 min.", "r²SCAN+rVV10 single point, 5 runs (12 atoms, spin-polarised, light settings): from 12 s (242 k-points) to 29 s (288 k-points) on 16 vCPUs (AMD EPYC), summing to 87 s.", "r²SCAN+rVV10 relaxation, 3 runs (spin-polarised): from 13 s (6 atoms, 900 k-points, 5 steps) to 41 s (12 atoms, 450 k-points, 4 steps) on 16 vCPUs (AMD EPYC), summing to 73 s.", "r²SCAN+rVV10 single point with band energies (6 atoms, 900 k-points, bands at 184 k-points, spin-polarised): 21 s on 16 vCPUs (AMD EPYC).", "r²SCAN+rVV10 single point with density of states, 2 runs (6 atoms, 243 k-points, 1,944-point k-mesh for the density of states, spin-polarised): 11 to 15 s each on 16 vCPUs (AMD EPYC).", "r²SCAN+rVV10+SOC single point with density of states (6 atoms, 243 k-points, 1,944-point k-mesh for the density of states): 63 s on 16 vCPUs (AMD EPYC).", "Together these used 92 vCPU-minutes."]}}